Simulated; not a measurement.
{"formula": "CuAg2Au", "space_group": "P4/nmm", "property": "plasma frequency and Fermi velocity", "method": {"name": "r²SCAN", "program": "The DFT code and BoltzTraP2 26.3.1", "known_error": "In our tests on 28 metals, its plasma frequencies missed the measured ones by 13% in the median and were mostly too high, most of all in the magnets Fe and FeSn, at 1.7 and 2.6 times the measured."}, "notes": ["BoltzTraP2 interpolated the bands from 2448 irreducible k-points. The sums over the Fermi surface are at 300 K, without spin–orbit coupling. The plasma frequency is Drude's, unscreened. All electrons are taken to have one mean free path λ, which isn't calculated. Correlations that make electrons heavier are left out."], "structure": {"origin_choice": 2, "cell": {"a": 4.126, "c": 7.463}, "sites": [["Cu", "2a", 0.75, 0.25, 0], ["Ag", "2b", 0.75, 0.25, 0.5], ["Ag", "2c", 0.25, 0.25, 0.2296], ["Au", "2c", 0.25, 0.25, 0.7767]], "relaxed_in": "r²SCAN", "starting_structure": "a calculated one from the Alexandria database"}, "values": {"plasma_frequency_eV": 7.69, "rms_fermi_velocity_1e5_m_per_s": 11.7, "resistivity_times_mean_free_path_1e-16_ohm_m2": 10.1, "lowest_plasma_frequency_eV": 7.02, "highest_plasma_frequency_eV": 8.01, "resistivity_times_mean_free_path_along_best_axis_1e-16_ohm_m2": 9.49, "resistivity_times_mean_free_path_along_worst_axis_1e-16_ohm_m2": 11.7}, "ground_state": {"method": "r²SCAN", "program": "dft", "energy_above_hull_meV_per_atom": 29, "magnetic_order": "none"}, "notes_on_the_results": {"notes": ["The plasma frequency is 8.01 eV in the ab plane and 7.02 along c, with a root mean square of 7.69. On their own k-mesh, these sums have 0.26 states per eV and atom at the Fermi level.", "The resistivity times λ is 9.49 × 10⁻¹⁶ Ω m² in the ab plane and 11.7 along c, with a harmonic mean of 10.1."]}, "run_times": {"this_property": ["r²SCAN single point with band energies, 2 runs (8 atoms, 384 k-points): 13 s (bands at 72 k-points) and 17 s (bands at 160 k-points) on 4 vCPUs (AMD EPYC).", "r²SCAN single point with band energies, 9 runs (8 atoms, 384 k-points): from 9 s (bands at 320 k-points) to 16 s (bands at 999 k-points) on 16 vCPUs, summing to 1.9 min.", "BoltzTraP2, band interpolation and Boltzmann transport, 5 runs (8 atoms, 6 bands): from 14 s (72 irreducible k-points) to 1.7 min (2,448 irreducible k-points) on 4 vCPUs (AMD EPYC), summing to 3.1 min.", "Together these used 45 vCPU-minutes."]}}